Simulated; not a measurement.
{"formula": "VRu2Rh5", "space_group": "Fmm2", "property": "relaxed structure and formation energy", "method": {"name": "r²SCAN", "program": "dft", "known_error": "On alloys and other crystals with few anions or none in our tests, it missed measured formation enthalpies by 0.05 eV per atom and volumes by 1.5% on average. Its competing phases and elements may have used any of our builds. Put on one zero, their energies agreed within 0.13 meV per atom in nine of ten, but about one magnetic run in fifty ended in another state."}, "notes": ["A learned potential took the relaxation's first steps, and DFT finished it. No distortion of lower symmetry was looked for, except any that an order of spins or orbitals brings, so the crystal may be unstable against one.", "The hull is built from a list of measured and predicted phases of these elements, in the same method. Most of those were relaxed by a learned potential and then loosely by DFT, which in a few left the potential's cell as it was.", "In our tests the cohesive energies of 22 transition metals missed by 0.4 eV per atom on average, and a compound carries its elements' errors in proportion.", "The states at the Fermi level are averaged over about 0.1 eV.", "A label such as Rh1 counts that element's sites, in the structure's order.", "The formation energy is relative to bcc V, hcp Ru and fcc Rh.", "Our list of phases has no other structure of this formula, so none was compared."], "values": {"formation_energy_eV_per_atom": -0.166, "energy_above_hull_meV_per_atom": 52, "cohesive_energy_eV_per_atom": 5.72, "band_gap_eV": 0.0, "states_at_fermi_level_per_eV_per_atom": 1.06, "unenhanced_sommerfeld_coefficient_mJ_per_K2_per_mol_of_atoms": 2.49, "density_g_per_cm3": 11.77, "volume_Å3_per_atom": 13.53, "magnetic_order": "none", "dimensions_of_bonding": 3, "is_polar": true, "nearest_neighbours_Å": {"V–Ru": 2.59, "Ru–Rh": 2.64, "Rh–Rh": 2.66}, "neighbours": {"V": "2 Ru at 2.59 Å and 10 Rh (6 at 2.66, 2 at 2.69 and 2 at 2.75 Å) [anticuboctahedron]", "Ru": "1 V at 2.59 Å, 9 Rh at 2.64 to 2.73 Å and 2 Ru at 2.69 Å [anticuboctahedron]", "Rh1": "2 Ru at 2.65 Å, 8 Rh (4 at 2.66, 2 at 2.68 and 2 at 2.73 Å) and 2 V at 2.69 Å [anticuboctahedron]", "Rh2": "6 Rh (4 at 2.66 and 2 at 2.69 Å), 2 V at 2.66 Å and 4 Ru (2 at 2.68 and 2 at 2.73 Å) [anticuboctahedron]", "Rh3": "4 Ru (2 at 2.64 and 2 at 2.67 Å), 2 V at 2.66 and 2.75 Å and 6 Rh at 2.66 to 2.73 Å [anticuboctahedron]"}, "lowest_mixture_of_other_formulas": [{"formula": "Ru2Rh", "space_group": "Cmcm", "share_of_atoms": 0.375, "formation_energy_eV_per_atom": -0.008, "structure_is_from": "Alexandria"}, {"formula": "VRh5", "space_group": "Cmmm", "share_of_atoms": 0.375, "formation_energy_eV_per_atom": -0.291, "structure_is_from": "OQMD"}, {"formula": "VRh3", "space_group": "P6_3/mmc", "share_of_atoms": 0.25, "formation_energy_eV_per_atom": -0.424, "structure_is_from": "the Materials Project"}], "energy_above_that_mixture_meV_per_atom": 52}, "structure": {"cell": {"a": 5.378, "b": 8.579, "c": 9.386}, "sites": [["V", "4a", 0, 0, 0], ["Ru", "8c", 0, 0.247, 0.1587], ["Rh", "4a", 0, 0, 0.4971], ["Rh", "8b", 0.25, 0.25, 0.4116], ["Rh", "8d", 0.2506, 0, 0.2438]], "relaxed_in": "r²SCAN", "before_relaxation": {"source": "a calculated one from the Alexandria database", "space_group": "Fmm2", "cell": {"a": 5.436, "b": 8.669, "c": 9.469}, "sites": [["V", "4a", 0, 0, 0], ["Ru", "8c", 0, 0.2472, 0.1597], ["Rh", "4a", 0, 0, 0.4979], ["Rh", "8b", 0.25, 0.25, 0.4125], ["Rh", "8d", 0.2499, 0, 0.2446]]}}, "notes_on_the_results": {"notes": ["The VRh₃ in the mixture lies 9 meV per atom below a measured form, which is in space group Pm-3m (COD 1523066).", "Weak moments appear on a coarse mesh of k-points, but not on the finest."]}, "run_times": {"relaxation_and_ground_state": ["The learned potential PET-OMat, first guess at the structure, which DFT may not use (8 atoms): 11 s on 4 vCPUs (AMD EPYC).", "r²SCAN single point, 6 runs (8 atoms): from 20 s (105 k-points, spin-polarised) to 65 s (360 k-points, spin-polarised, light settings) on 4 vCPUs (Intel Xeon), summing to 4.2 min.", "r²SCAN single point, 6 runs (spin-polarised): from 19 s to 37 s (both of those: 16 atoms, 180 k-points, light settings) on 16 vCPUs, summing to 2.9 min.", "r²SCAN relaxation, 2 runs (8 atoms, 360 k-points, spin-polarised, 5 steps): 23 to 26 s each on 16 vCPUs (AMD EPYC).", "r²SCAN single point with band energies (8 atoms, 432 k-points, bands at 367 k-points): 19 s on 16 vCPUs (Intel Xeon).", "Together these used 81 vCPU-minutes."]}}